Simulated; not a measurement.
{"formula": "Na2Ga2GeO6", "space_group": "C2/m", "property": "point defect", "of": {"defect": "Ge on Ga's site"}, "method": {"name": "DD-RSH-CAM supercell at one k-point, with the atoms held where r²SCAN left them after a search in PBEsol, and corrected for its size", "program": "VASP 6.6.1, with our DFT code for the band gap and the permittivities, and pydefect 0.10.1 for the correction"}, "notes": ["Charges from +1 to −1 were calculated, in a supercell of 88 atoms whose images lie 10.1 Å apart. There, at one mean-value k-point, away from Γ, VASP relaxed eleven defect structures with PBEsol, and then, with r²SCAN, the best at each charge that the defect held. A relaxation stops, often at its first step in the second functional, once it is predicted to gain under 4 meV more in the first or 8 meV in the second, and that gain is counted. One that runs out of steps may have up to 50 meV left. The size correction (after Kumagai and Oba) uses a static permittivity of 5.2 to 11.1 by axis.", "Only the nearest neighbours are listed, so longer bonds may be left out.", "In our tests on nine oxides of Zn, Cd or main-group metals, DD-RSH-CAM's gap was always wider than the measured one, by 0.7 eV on average. So this gap may be too wide, and levels may lie nearer one edge or both than is given.", "The remaining notes are on the crystal's structure and ground state.", "The gap in r²SCAN is typically 20 to 30% too narrow, by our tests."], "caution": "Some of these results are doubtful; see the notes after them.", "values": {"host_band_gap_eV": 7.18, "stable_charges": null, "transition_levels": [{"charges": "+1/-1", "above_valence_band_eV": null, "below_conduction_band_eV": null}]}, "structure": {"cell": {"a": 5.074, "b": 8.725, "c": 5.719, "beta": 107.57}, "sites": [["Na", "4g", 0, 0.1696, 0], ["Ga", "4h", 0, 0.3344, 0.5], ["Ge", "2c", 0, 0, 0.5], ["O", "4i", 0.254, 0, 0.3145], ["O", "8j", 0.222, 0.1626, 0.6887]], "relaxed_in": "r²SCAN", "starting_structure": "a calculated one from the Alexandria database"}, "ground_state": {"method": "r²SCAN", "program": "our DFT code", "energy_above_hull_meV_per_atom": 12, "magnetic_order": "none"}, "notes_on_the_results": {"notes": ["VASP then ran DD-RSH-CAM on three of the defect's structures and on the perfect cell, with the atoms held. Those are the states that were stable in r²SCAN or might become so, and the hybrid hasn't tested any other charge. The valence-band top is the perfect cell's highest level, moved by r²SCAN's step from its k-point to the true top, and the gap of 7.2 eV is DD-RSH-CAM's by our DFT code. DD-RSH-CAM's share of exact exchange falls from 100% at short range to 32% at long range, which is the inverse of the crystal's electronic permittivity, and is half way between at 0.3 Å.", "As the Fermi level rises through the gap, the defect's charge seems to go from +1 to −1. (+1/−1) isn't settled: at a charge of 0, the study in r²SCAN, with self-interaction taken out, traps its electron, and the hybrid binds it less than that study does, and by under 0.6 eV if at all, on a structure from that study. Whatever that state's energy, the charges +1 and −1 cross 6.69 eV above the valence-band top and 0.48 eV below the conduction-band bottom, so the donor level is at least that deep. The charge of −1 may not be stable at all, since the state at a charge of 0 may lie lower.", "Counting from the valence-band top, the study from r²SCAN's energies, in HSE06's gap of 5.2 eV, has (+1/0) at 4.54 eV. That puts (+1/0) 0.61 eV below HSE06's conduction-band bottom. That study's energy at a charge of 0 isn't plain r²SCAN's, whose self-interaction tends to spread a carrier. The trapped electron's energy is taken from its orbital, as calculated in the same structure without that carrier. Not all of that study's levels are settled.", "At a charge of +1, it has 6 O at 1.91 to 1.94 Å, where Ga had 6 O at 1.99 to 2.02 Å. At a charge of −1, it has 6 O at 2.17 to 2.23 Å, where Ga had 6 O at 1.99 to 2.02 Å.", "With self-interaction taken out, the study in r²SCAN traps an electron 0.61 eV from the conduction-band bottom, at a charge of 0. Methods can differ by half an eV or more on such a carrier, even on one structure.", "These further numbers aren't settled. A state at a charge of 0 isn't counted, since a carrier is bound less than in r²SCAN with its self-interaction taken out. If it is counted, then by DD-RSH-CAM's own states, at +1, 0 and −1, the metastable (+1/0) lies 0.08 eV below the conduction-band bottom.", "No starting structure put a second electron into the first one's distortion, so a state with two may lie lower than any here, which would deepen its level or add one."], "on_the_method": {"known_error": "This sort of defect wasn't checked systematically, but donors' levels deeper than 0.1 eV were 0.4 eV from measured ones on average, and anion vacancies' 0.2 eV."}}, "run_times": {"this_property": ["Our DFT code, r²SCAN DFPT permittivity and Born charges with their ground state (11 atoms, 84 k-points, further k-points of its own for the field's response): 13 s on 16 vCPUs (AMD EPYC).", "Our DFT code, RPA@r²SCAN dielectric matrix at one q-point with its ground state (11 atoms, 5 k-points, 1,083 empty bands, 150 eV screening cutoff): 15 s on 16 vCPUs (AMD EPYC).", "Our DFT code, DD-RSH-CAM single point (11 atoms, 45 k-points): 24 s on 16 vCPUs (AMD EPYC).", "Our DFT code, DD-RSH-CAM's screened stand-in single point with band energies (11 atoms, 45 k-points, bands at 3 k-points): 40 s on 16 vCPUs (AMD EPYC).", "Our DFT code, r²SCAN single point (11 atoms, 84 k-points): 10 s on 4 vCPUs (Intel Xeon).", "Our DFT code, HSE06 single point with band energies (11 atoms, 45 k-points, bands at 3 k-points): 18 s on 16 vCPUs (AMD EPYC).", "Our DFT code, r²SCAN single point with band energies (11 atoms, 180 k-points, bands at 4 k-points): 20 s on 4 vCPUs (Intel Xeon).", "Our DFT code, r²SCAN DFPT Γ-point phonons, permittivity and Born charges with their ground state (11 atoms, 84 k-points, further k-points of its own for the field's response): 32 s on 16 vCPUs (Intel Xeon).", "pydefect, finite-size charge corrections, 17 runs: 2 to 4 s each on 4 vCPUs, summing to 49 s.", "Its runs, timed or not, include those on the perfect crystal, and the semilocal search for the defect's structures."]}}